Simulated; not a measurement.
{"formula": "TiOI", "space_group": "Pmmn", "property": "refractive index and optical absorption", "method": {"name": "r²SCAN+U+rVV10 by independent particles, moved to HSE06's gap, without excitons, local fields, phonons or spin–orbit coupling", "program": "dft", "known_error": "We have no test on magnets, and in our tests on 54 other crystals with direct gaps over 1.2 eV, it missed the refractive index measured below the gap by 3% on average."}, "notes": ["In a magnet one shift for all transitions is crude, and those within an ion's own shell, which colour many such crystals, are missing. Local fields would lower the index and the absorption most for light polarised perpendicular to its layers. In our tests on four layered semiconductors, that index less the one within the layers was 0.2 to 0.6 too high, so a large birefringence may be half the real one, and a small one many times too small or of the wrong sign. If p, d or f levels of I form a band edge, spin–orbit coupling mixes them, which can brighten a weak or forbidden transition, though not one that parity forbids, and can shrink the spread between polarisations.", "HSE06 can hold up moments and open a false gap in a compound that is really a metal, as many with one d electron or a mixed valence are.", "The onsets share the error of HSE06's gap. In our tests on seven magnetic oxides of Ti or V, HSE06's gap was 0.9 to 2.2 eV wider than the measured one.", "Coordinates of k are in the reciprocal axes of the conventional cell.", "The remaining notes are on the crystal's structure and ground state.", "r²SCAN+U+rVV10 can choose the wrong magnetic order, or give one to a crystal that really has none.", "A U can give moments to a compound with one d electron that really has none, as it does the metal SrVO₃, and VO₂, whose ions really pair."], "caution": "Some of these results are doubtful; see the notes after them.", "structure": {"origin_choice": 2, "cell": {"a": 3.717, "b": 3.813, "c": 9.16}, "sites": [["Ti", "2a", 0.25, 0.25, 0.0971], ["O", "2b", 0.25, 0.75, 0.0431], ["I", "2b", 0.25, 0.75, 0.6776]], "relaxed_in": "r²SCAN+U+rVV10 (U = 1.4 eV on Ti)", "starting_structure": "a calculated one from the Open Quantum Materials Database"}, "values": {"refractive_index_at_long_wavelengths": 2.24, "electronic_permittivity": 5.01, "refractive_index_at_589_nm": 2.39, "refractive_index_at_589_nm_by_polarisation": {"along a": 2.43, "along b": 2.31, "along c": 2.41}, "birefringence_at_long_wavelengths": 0.117, "birefringence_at_589_nm": 0.118, "abbe_number": null, "onset_of_direct_absorption_at_1_per_μm_eV": 2.52, "onset_above_band_gap_eV": 0.78, "onset_of_direct_absorption_at_10_per_μm_eV": 2.77, "direct_absorption_at_589_nm_per_μm": 0.026, "efficiency_of_an_ideal_solar_cell_0.5_μm_thick_by_direct_absorption_percent": 8.6}, "ground_state": {"method": "r²SCAN+U+rVV10", "program": "dft", "energy_above_hull_meV_per_atom": 16, "magnetic_order": "ferromagnetic", "kind_of_order_is_decided_in_this_method": false}, "notes_on_the_results": {"notes": ["Every transition is moved up by 0.86 eV, which makes the least direct gap 1.94 eV, as in HSE06. The band gap in HSE06 is 1.74 eV, and without phonons nothing is absorbed between the two.", "The transition across r²SCAN+U+rVV10's least direct gap, at a point near k = (0.14, 0, 0.5), is forbidden or nearly so: its Kane energy 2|p|²/m is under 0.01 eV. No transition at that point up to 3.0 eV higher has a mean Kane energy of 1 eV.", "Direct absorption that is under 1 per μm, but can still matter in a thick piece, begins at the least direct gap of 1.94 eV.", "Some polarisation reaches 1 per μm at 2.46 eV, and at 2.66 eV all of them do, a spread of 0.19 eV. By axis, it is first reached at 2.46 eV along a, 2.66 eV along b and 2.51 eV along c.", "Up to 9 eV, the mean ε₂, smoothed by 0.1 eV, has a peak of 7.2 at 6.6 eV.", "Light of 589 nm lies above the direct gap, so the index there is the real part of a complex one, which we haven't tested and which can change fast with the wavelength. The mean index rises by 0.1864 from 656 to 486 nm, for an Abbe number of 7.4, which doesn't count, since the crystal absorbs at or near those wavelengths.", "Sunlight (AM1.5G) offers 21.3 mA/cm² above the band gap of 1.74 eV, of which a film 500 nm thick on a mirror, with no reflection at its front, absorbs 6.6 by direct transitions. With only the radiative loss of a perfect absorber with that gap, a film's efficiency would be 8.6%.", "The remaining notes are on the crystal's structure and ground state.", "The magnetic order is undecided, since the lowest states are too close to rank with confidence.", "The magnetic order is in doubt, since the runs that ranked the orders may have filled the orbitals differently."]}, "run_times": {"this_property": ["HSE06 single point with band energies (6 atoms, 64 k-points, bands at 2 k-points, spin-polarised): 14 s on 16 vCPUs (AMD EPYC).", "r²SCAN+U+rVV10 single point with independent-particle optics, 2 runs (6 atoms, 128 k-points, spin-polarised): 69 s (1 k-point for the optics, 20 empty bands) and 23 min (36 empty bands, k·p interpolation between the k-points) on 4 vCPUs (Intel Xeon).", "Together these used 1.7 vCPU-hours."]}}